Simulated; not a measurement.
{"material": "amorphous Sr₀.₇Si₀.₃O₀.₇₉N₀.₃₄ on GaN", "family": "amorphous insulators on GaN and silicon carbide", "design": {"channel": "GaN", "host": "Sr", "guest": "Si", "share": 0.3, "nitrogen": 0.3}, "what": "one periodic stack of amorphous Sr₀.₇Si₀.₃O₀.₇₉N₀.₃₄ and GaN(0001), with two interfaces", "formula": "Ga120Sr37H18N140O48Si16", "method": "Quenched from the melt with the learned potential PET-MAD, and partly relaxed in r²SCAN with the channel's inner planes held. The barriers use this stack's line-up, HSE06 edges for the channel, and dielectric-dependent PBE0 edges for the vibrating glass. The channel is two mirrored halves, whose backs are capped with hydrogen and face each other across a gap.", "check_against_measurements": {"summary": "Barriers for holes were compared with 18 photoemission values from three groups, mostly of simple oxides on GaN. A change of insulator within one group's values was 0.63 eV off, against 1.03 eV for predicting no change, but among the metal oxides alone it was hardly better than predicting no change. Barriers for electrons failed the same check (1.6 eV off, no better than no change), and oxynitrides, the interface's own dipole and the other properties are unchecked.", "properties": {"barrier for holes": {"bar": "missed, with an error in a change of 0.63 eV, where 0.5 was allowed and predicting no change gives 1.03", "least_change_taken_as_resolved": "0.65 eV"}}, "failed": {"barrier for electrons": "an error in a change of 1.63 eV, against a bar of 0.50 and 1.60 for predicting no change"}}, "known_limit": "Against 12 measured cases on GaN and SiC, ten of this method's conduction edges were within about 0.8 eV, as often high as low. MgO's was about 3 eV too low, and that of an oxide of Al and Ti 1.5 eV too high. So a change in the barrier for electrons between insulators was no better than predicting none.", "caveats": ["By our own rule, a cell is partly crystallised if its cations' strongest Bragg peak is over half a perfect crystal's. Glassy ones have 0.15 to 0.4 of it, and some lie between.", "The hybrid's gaps of these glasses can miss those of real films by about 2 eV either way. Silica's is 9.9 eV against a measured 8.9 (Afanas'ev and Stesmans, 2000), and MgO's barriers on GaN are 2.3 eV for holes and 0.1 for electrons, against a measured 1.2 and 2.8 (Supardan and colleagues, 2019)."], "quench_ps": 13.8, "partly_crystallised": false, "strongest_bragg_peak_of_the_cations": 0.241, "barriers_ev": {"electrons": null, "holes": null}, "r2scan_gap_at_one_k_point_ev": 0.172, "largest_force_left_ev_angstrom": 0.256, "structure_from_learned_potential": {"lattice_angstrom": [[9.567, 5.524, 0.0], [-9.567, 5.524, 0.0], [0.0, 0.0, 50.584]], "sites_fractional": [["Ga", 0.9964, 0.4965, 0.5566], ["Ga", 0.1739, 0.8347, 0.5587], ["Ga", 0.9993, 0.9975, 0.5476], ["Ga", 0.1619, 0.3319, 0.5587], ["Ga", 0.3367, 0.6685, 0.556], ["Ga", 0.3373, 0.1662, 0.5446], ["Ga", 0.4941, 0.4982, 0.5576], ["Ga", 0.6625, 0.8312, 0.5427], ["Ga", 0.5211, 0.0124, 0.5555], ["Ga", 0.6665, 0.3388, 0.5544], ["Ga", 0.8321, 0.6646, 0.5568], ["Ga", 0.8094, 0.1624, 0.557], ["N", 0.1681, 0.6673, 0.5435], ["N", 0.3416, 0.9994, 0.5432], ["N", 0.1666, 0.1663, 0.542], ["N", 0.3278, 0.496, 0.5432], ["N", 0.4988, 0.8386, 0.5402], ["N", 0.4985, 0.3384, 0.5406], ["N", 0.6627, 0.6634, 0.5412], ["N", 0.8327, 0.003, 0.5428], ["N", 0.6663, 0.1787, 0.5385], ["N", 0.8345, 0.5035, 0.5416], ["N", 0.003, 0.8321, 0.5431], ["N", 0.9914, 0.3217, 0.5442], ["Ga", 0.1661, 0.6655, 0.5047], ["Ga", 0.3341, 0.9959, 0.5031], ["Ga", 0.1665, 0.1696, 0.5018], ["Ga", 0.3329, 0.4995, 0.5046], ["Ga", 0.4951, 0.8334, 0.5018], ["Ga", 0.5038, 0.3373, 0.5022], ["Ga", 0.6663, 0.6616, 0.5025], ["Ga", 0.8347, 0.0041, 0.5016], ["Ga", 0.6668, 0.1686, 0.5019], ["Ga", 0.8342, 0.4996, 0.5038], ["Ga", 0.0003, 0.8294, 0.5035], ["Ga", 0.9988, 0.3324, 0.505], ["N", 0.0, 0.5, 0.4907], ["N", 0.1667, 0.8333, 0.4907], ["N", 0.0, 0.0, 0.4907], ["N", 0.1667, 0.3333, 0.4907], ["N", 0.3333, 0.6667, 0.4907], ["N", 0.3333, 0.1667, 0.4907], ["N", 0.5, 0.5, 0.4907], ["N", 0.6667, 0.8333, 0.4907], ["N", 0.5, 0.0, 0.4907], ["N", 0.6667, 0.3333, 0.4907], ["N", 0.8333, 0.6667, 0.4907], ["N", 0.8333, 0.1667, 0.4907], ["Ga", 0.0, 0.5, 0.452], ["Ga", 0.1667, 0.8333, 0.452], ["Ga", 0.0, 0.0, 0.452], ["Ga", 0.1667, 0.3333, 0.452], ["Ga", 0.3333, 0.6667, 0.452], ["Ga", 0.3333, 0.1667, 0.452], ["Ga", 0.5, 0.5, 0.452], ["Ga", 0.6667, 0.8333, 0.452], ["Ga", 0.5, 0.0, 0.452], ["Ga", 0.6667, 0.3333, 0.452], ["Ga", 0.8333, 0.6667, 0.452], ["Ga", 0.8333, 0.1667, 0.452], ["N", 0.1667, 0.6667, 0.4393], ["N", 0.3333, 1.0, 0.4393], ["N", 0.1667, 0.1667, 0.4393], ["N", 0.3333, 0.5, 0.4393], ["N", 0.5, 0.8333, 0.4393], ["N", 0.5, 0.3333, 0.4393], ["N", 0.6667, 0.6667, 0.4393], ["N", 0.8333, 1.0, 0.4393], ["N", 0.6667, 0.1667, 0.4393], ["N", 0.8333, 0.5, 0.4393], ["N", 0.0, 0.8333, 0.4393], ["N", 1.0, 0.3333, 0.4393], ["Ga", 0.1667, 0.6667, 0.4006], ["Ga", 0.3333, 1.0, 0.4006], ["Ga", 0.1667, 0.1667, 0.4006], ["Ga", 0.3333, 0.5, 0.4006], ["Ga", 0.5, 0.8333, 0.4006], ["Ga", 0.5, 0.3333, 0.4006], ["Ga", 0.6667, 0.6667, 0.4006], ["Ga", 0.8333, 1.0, 0.4006], ["Ga", 0.6667, 0.1667, 0.4006], ["Ga", 0.8333, 0.5, 0.4006], ["Ga", 0.0, 0.8333, 0.4006], ["Ga", 1.0, 0.3333, 0.4006], ["N", 0.0, 0.5, 0.388], ["N", 0.1667, 0.8333, 0.388], ["N", 0.0, 0.0, 0.388], ["N", 0.1667, 0.3333, 0.388], ["N", 0.3333, 0.6667, 0.388], ["N", 0.3333, 0.1667, 0.388], ["N", 0.5, 0.5, 0.388], ["N", 0.6667, 0.8333, 0.388], ["N", 0.5, 0.0, 0.388], ["N", 0.6667, 0.3333, 0.388], ["N", 0.8333, 0.6667, 0.388], ["N", 0.8333, 0.1667, 0.388], ["Ga", 0.0, 0.5, 0.3493], ["Ga", 0.1667, 0.8333, 0.3493], ["Ga", 0.0, 0.0, 0.3493], ["Ga", 0.1667, 0.3333, 0.3493], ["Ga", 0.3333, 0.6667, 0.3493], ["Ga", 0.3333, 0.1667, 0.3493], ["Ga", 0.5, 0.5, 0.3493], ["Ga", 0.6667, 0.8333, 0.3493], ["Ga", 0.5, 0.0, 0.3493], ["Ga", 0.6667, 0.3333, 0.3493], ["Ga", 0.8333, 0.6667, 0.3493], ["Ga", 0.8333, 0.1667, 0.3493], ["N", 0.1667, 0.6667, 0.3366], ["N", 0.3333, 1.0, 0.3366], ["N", 0.1667, 0.1667, 0.3366], ["N", 0.3333, 0.5, 0.3366], ["N", 0.5, 0.8333, 0.3366], ["N", 0.5, 0.3333, 0.3366], ["N", 0.6667, 0.6667, 0.3366], ["N", 0.8333, 1.0, 0.3366], ["N", 0.6667, 0.1667, 0.3366], ["N", 0.8333, 0.5, 0.3366], ["N", 0.0, 0.8333, 0.3366], ["N", 1.0, 0.3333, 0.3366], ["H", 0.3333, 1.0, 0.3165], ["H", 0.1667, 0.1667, 0.3165], ["H", 0.3333, 0.5, 0.3165], ["H", 0.5, 0.8333, 0.3165], ["H", 0.6667, 0.6667, 0.3165], ["H", 0.6667, 0.1667, 0.3165], ["H", 0.8333, 0.5, 0.3165], ["H", 0.0, 0.8333, 0.3165], ["H", 1.0, 0.3333, 0.3165], ["Ga", 0.9907, 0.4953, 0.9957], ["Ga", 0.1601, 0.8297, 0.9949], ["Ga", 0.9986, 0.9949, 0.9998], ["Ga", 0.1672, 0.3388, 0.0006], ["Ga", 0.3343, 0.6709, 0.9992], ["Ga", 0.3321, 0.1669, 0.9973], ["Ga", 0.4972, 0.4986, 0.003], ["Ga", 0.6668, 0.8335, 0.0084], ["Ga", 0.4971, 0.0039, 0.007], ["Ga", 0.6656, 0.3395, 0.0026], ["Ga", 0.8365, 0.6716, 0.9998], ["Ga", 0.8263, 0.1586, 0.9959], ["N", 0.1629, 0.6642, 0.0105], ["N", 0.3268, 0.9967, 0.0118], ["N", 0.1644, 0.1673, 0.0111], ["N", 0.332, 0.5036, 0.0142], ["N", 0.5004, 0.8375, 0.0137], ["N", 0.4945, 0.3306, 0.0137], ["N", 0.6662, 0.6662, 0.0136], ["N", 0.8342, 0.001, 0.013], ["N", 0.6675, 0.1692, 0.0121], ["N", 0.8341, 0.5039, 0.0137], ["N", 0.0022, 0.8341, 0.0133], ["N", 0.9921, 0.3278, 0.0104], ["Ga", 0.1646, 0.6662, 0.0496], ["Ga", 0.3288, 0.999, 0.0512], ["Ga", 0.1669, 0.1672, 0.0505], ["Ga", 0.3324, 0.5003, 0.052], ["Ga", 0.4976, 0.8319, 0.0532], ["Ga", 0.4985, 0.3319, 0.0518], ["Ga", 0.6676, 0.6644, 0.0526], ["Ga", 0.8368, 0.0033, 0.052], ["Ga", 0.6694, 0.1688, 0.0518], ["Ga", 0.8354, 0.5016, 0.0514], ["Ga", 0.0009, 0.8332, 0.0511], ["Ga", 0.9989, 0.3338, 0.0499], ["N", 0.0, 0.5, 0.064], ["N", 0.1667, 0.8333, 0.064], ["N", 0.0, 0.0, 0.064], ["N", 0.1667, 0.3333, 0.064], ["N", 0.3333, 0.6667, 0.064], ["N", 0.3333, 0.1667, 0.064], ["N", 0.5, 0.5, 0.064], ["N", 0.6667, 0.8333, 0.064], ["N", 0.5, 0.0, 0.064], ["N", 0.6667, 0.3333, 0.064], ["N", 0.8333, 0.6667, 0.064], ["N", 0.8333, 0.1667, 0.064], ["Ga", 0.0, 0.5, 0.1027], ["Ga", 0.1667, 0.8333, 0.1027], ["Ga", 0.0, 0.0, 0.1027], ["Ga", 0.1667, 0.3333, 0.1027], ["Ga", 0.3333, 0.6667, 0.1027], ["Ga", 0.3333, 0.1667, 0.1027], ["Ga", 0.5, 0.5, 0.1027], ["Ga", 0.6667, 0.8333, 0.1027], ["Ga", 0.5, 0.0, 0.1027], ["Ga", 0.6667, 0.3333, 0.1027], ["Ga", 0.8333, 0.6667, 0.1027], ["Ga", 0.8333, 0.1667, 0.1027], ["N", 0.1667, 0.6667, 0.1153], ["N", 0.3333, 1.0, 0.1153], ["N", 0.1667, 0.1667, 0.1153], ["N", 0.3333, 0.5, 0.1153], ["N", 0.5, 0.8333, 0.1153], ["N", 0.5, 0.3333, 0.1153], ["N", 0.6667, 0.6667, 0.1153], ["N", 0.8333, 1.0, 0.1153], ["N", 0.6667, 0.1667, 0.1153], ["N", 0.8333, 0.5, 0.1153], ["N", 0.0, 0.8333, 0.1153], ["N", 1.0, 0.3333, 0.1153], ["Ga", 0.1667, 0.6667, 0.154], ["Ga", 0.3333, 1.0, 0.154], ["Ga", 0.1667, 0.1667, 0.154], ["Ga", 0.3333, 0.5, 0.154], ["Ga", 0.5, 0.8333, 0.154], ["Ga", 0.5, 0.3333, 0.154], ["Ga", 0.6667, 0.6667, 0.154], ["Ga", 0.8333, 1.0, 0.154], ["Ga", 0.6667, 0.1667, 0.154], ["Ga", 0.8333, 0.5, 0.154], ["Ga", 0.0, 0.8333, 0.154], ["Ga", 1.0, 0.3333, 0.154], ["N", 0.0, 0.5, 0.1667], ["N", 0.1667, 0.8333, 0.1667], ["N", 0.0, 0.0, 0.1667], ["N", 0.1667, 0.3333, 0.1667], ["N", 0.3333, 0.6667, 0.1667], ["N", 0.3333, 0.1667, 0.1667], ["N", 0.5, 0.5, 0.1667], ["N", 0.6667, 0.8333, 0.1667], ["N", 0.5, 0.0, 0.1667], ["N", 0.6667, 0.3333, 0.1667], ["N", 0.8333, 0.6667, 0.1667], ["N", 0.8333, 0.1667, 0.1667], ["Ga", 0.0, 0.5, 0.2054], ["Ga", 0.1667, 0.8333, 0.2054], ["Ga", 0.0, 0.0, 0.2054], ["Ga", 0.1667, 0.3333, 0.2054], ["Ga", 0.3333, 0.6667, 0.2054], ["Ga", 0.3333, 0.1667, 0.2054], ["Ga", 0.5, 0.5, 0.2054], ["Ga", 0.6667, 0.8333, 0.2054], ["Ga", 0.5, 0.0, 0.2054], ["Ga", 0.6667, 0.3333, 0.2054], ["Ga", 0.8333, 0.6667, 0.2054], ["Ga", 0.8333, 0.1667, 0.2054], ["N", 0.1667, 0.6667, 0.218], ["N", 0.3333, 1.0, 0.218], ["N", 0.1667, 0.1667, 0.218], ["N", 0.3333, 0.5, 0.218], ["N", 0.5, 0.8333, 0.218], ["N", 0.5, 0.3333, 0.218], ["N", 0.6667, 0.6667, 0.218], ["N", 0.8333, 1.0, 0.218], ["N", 0.6667, 0.1667, 0.218], ["N", 0.8333, 0.5, 0.218], ["N", 0.0, 0.8333, 0.218], ["N", 1.0, 0.3333, 0.218], ["H", 0.3333, 1.0, 0.2382], ["H", 0.1667, 0.1667, 0.2382], ["H", 0.3333, 0.5, 0.2382], ["H", 0.5, 0.8333, 0.2382], ["H", 0.6667, 0.6667, 0.2382], ["H", 0.6667, 0.1667, 0.2382], ["H", 0.8333, 0.5, 0.2382], ["H", 0.0, 0.8333, 0.2382], ["H", 1.0, 0.3333, 0.2382], ["Si", 0.8722, 0.6283, 0.7812], ["Sr", 0.4549, 0.9983, 0.718], ["O", 0.0377, 0.3704, 0.7444], ["N", 0.047, 0.8117, 0.6648], ["O", 0.4033, 0.6983, 0.5896], ["N", 0.9861, 0.8586, 0.9148], ["Sr", 0.6187, 0.0546, 0.8736], ["N", 0.3067, 0.5969, 0.7423], ["O", 0.3612, 0.5107, 0.9237], ["O", 0.3973, 0.8739, 0.6749], ["N", 0.9485, 0.4802, 0.9587], ["Sr", 0.6507, 0.8535, 0.9355], ["O", 0.8943, 0.1429, 0.6757], ["Sr", 0.5956, 0.0573, 0.7905], ["N", 0.275, 0.0817, 0.7925], ["O", 0.6733, 0.3748, 0.9671], ["Sr", 0.9462, 0.9675, 0.8728], ["O", 0.4877, 0.1009, 0.624], ["O", 0.4253, 0.8589, 0.7621], ["O", 0.4845, 0.5082, 0.9667], ["O", 0.9374, 0.7856, 0.7677], ["O", 0.2773, 0.6283, 0.8287], ["Si", 0.4665, 0.7435, 0.7501], ["O", 0.6107, 0.5837, 0.6921], ["O", 0.265, 0.2484, 0.9084], ["Sr", 0.1808, 0.505, 0.7874], ["O", 0.869, 0.3751, 0.8799], ["Si", 0.3959, 0.1292, 0.8187], ["Sr", 0.7806, 0.7338, 0.661], ["N", 0.0302, 0.0982, 0.8189], ["Sr", 0.661, 0.074, 0.662], ["Sr", 0.3399, 0.511, 0.6217], ["Sr", 0.5062, 0.7015, 0.8594], ["O", 0.9657, 0.7313, 0.8476], ["O", 0.2307, 0.3076, 0.7299], ["Sr", 0.1475, 0.7632, 0.7493], ["O", 0.5618, 0.2512, 0.8108], ["O", 0.5581, 0.8476, 0.8945], ["Si", 0.9855, 0.8279, 0.9482], ["Sr", 0.4949, 0.3155, 0.8715], ["N", 0.6384, 0.3296, 0.5914], ["N", 0.3736, 0.6802, 0.9628], ["O", 0.5189, 0.1623, 0.9034], ["O", 0.4206, 0.002, 0.8294], ["O", 0.3463, 0.1689, 0.9621], ["O", 0.1834, 0.4595, 0.6968], ["Si", 0.2059, 0.1708, 0.8115], ["O", 0.7518, 0.4767, 0.9235], ["O", 0.9725, 0.9601, 0.9636], ["N", 0.1982, 0.9536, 0.7131], ["O", 0.7908, 0.1043, 0.961], ["Sr", 0.131, 0.2155, 0.684], ["N", 0.3142, 0.1944, 0.8386], ["Si", 0.2752, 0.3961, 0.8999], ["Sr", 0.1566, 0.6574, 0.6812], ["Sr", 0.2894, 0.0158, 0.6647], ["Sr", 0.8073, 0.8701, 0.7967], ["O", 0.6885, 0.5042, 0.6358], ["N", 0.934, 0.2812, 0.7952], ["Sr", 0.7471, 0.6867, 0.7307], ["Sr", 0.3516, 0.2208, 0.6077], ["Sr", 0.0005, 0.339, 0.6243], ["O", 0.3921, 0.465, 0.876], ["O", 0.7502, 0.778, 0.8448], ["Sr", 0.0267, 0.1663, 0.9369], ["Sr", 0.5533, 0.3669, 0.6722], ["Sr", 0.8051, 0.0228, 0.7162], ["N", 0.1399, 0.8324, 0.9579], ["O", 0.9191, 0.8893, 0.7046], ["N", 0.5121, 0.4899, 0.5942], ["N", 0.9683, 0.6644, 0.7117], ["N", 0.8389, 0.6754, 0.9622], ["O", 0.2004, 0.3832, 0.964], ["O", 0.9912, 0.4807, 0.5915], ["O", 0.7595, 0.5103, 0.76], ["O", 0.1947, 0.8567, 0.5941], ["Si", 0.0363, 0.8342, 0.699], ["O", 0.1797, 0.5844, 0.639], ["Si", 0.3526, 0.5224, 0.9561], ["Sr", 0.3695, 0.8325, 0.6222], ["O", 0.762, 0.2425, 0.6288], ["Si", 0.9178, 0.2297, 0.7633], ["Si", 0.9217, 0.1669, 0.8197], ["O", 0.6132, 0.2111, 0.6959], ["Sr", 0.8247, 0.4016, 0.828], ["N", 0.6534, 0.0693, 0.5857], ["Si", 0.6658, 0.4957, 0.6038], ["Sr", 0.6473, 0.7782, 0.601], ["Sr", 0.1439, 0.0804, 0.7509], ["Si", 0.6383, 0.1899, 0.6074], ["Sr", 0.0049, 0.6652, 0.6188], ["N", 0.1243, 0.3891, 0.8916], ["O", 0.7138, 0.5224, 0.8577], ["Sr", 0.215, 0.399, 0.8433], ["O", 0.2628, 0.3312, 0.7983], ["O", 0.3147, 0.2528, 0.6522], ["Sr", 0.5275, 0.4353, 0.7872], ["N", 0.769, 0.6099, 0.8074], ["Sr", 0.4998, 0.3553, 0.9357], ["Sr", 0.748, 0.248, 0.9287], ["Sr", 0.8153, 0.3945, 0.7233], ["Si", 0.2004, 0.4368, 0.7283], ["Sr", 0.454, 0.6722, 0.6859], ["O", 0.9327, 0.0919, 0.7577], ["Sr", 0.1684, 0.6396, 0.9374], ["Sr", 0.9031, 0.6139, 0.8912], ["O", 0.0101, 0.6117, 0.7887], ["N", 0.863, 0.1303, 0.8963], ["Sr", 0.273, 0.0289, 0.9243], ["N", 0.8035, 0.6544, 0.5928], ["O", 0.581, 0.7691, 0.6435], ["O", 0.9578, 0.2681, 0.8468], ["O", 0.5709, 0.713, 0.7687], ["O", 0.1719, 0.3057, 0.5941], ["Si", 0.9536, 0.2873, 0.8816], ["Sr", 0.1891, 0.7901, 0.8253], ["Si", 0.7988, 0.6625, 0.8393], ["O", 0.7559, 0.0424, 0.8216], ["O", 0.5626, 0.8269, 0.7233], ["O", 0.765, 0.188, 0.7503], ["Si", 0.8149, 0.5137, 0.9537]]}, "structure_after_r2scan": {"lattice_angstrom": [[9.567, 5.524, 0.0], [-9.567, 5.524, 0.0], [0.0, 0.0, 50.584]], "sites_fractional": [["Ga", 0.9973, 0.499, 0.5558], ["Ga", 0.1754, 0.8355, 0.5587], ["Ga", 0.0007, 0.9966, 0.5488], ["Ga", 0.1633, 0.3308, 0.5584], ["Ga", 0.3375, 0.6669, 0.5566], ["Ga", 0.3391, 0.1658, 0.5456], ["Ga", 0.4929, 0.4942, 0.5578], ["Ga", 0.6626, 0.8304, 0.544], ["Ga", 0.5219, 0.0109, 0.5559], ["Ga", 0.6676, 0.3357, 0.5551], ["Ga", 0.8293, 0.6606, 0.5581], ["Ga", 0.8094, 0.1594, 0.5572], ["N", 0.1706, 0.6686, 0.5433], ["N", 0.3428, 0.9991, 0.543], ["N", 0.1676, 0.165, 0.5419], ["N", 0.3284, 0.4952, 0.543], ["N", 0.4992, 0.8375, 0.5404], ["N", 0.5007, 0.3365, 0.5406], ["N", 0.6628, 0.6629, 0.5417], ["N", 0.8339, 0.0018, 0.5426], ["N", 0.6671, 0.1767, 0.5387], ["N", 0.8329, 0.502, 0.5416], ["N", 0.0017, 0.8298, 0.5435], ["N", 0.9919, 0.3223, 0.5444], ["Ga", 0.1669, 0.666, 0.5048], ["Ga", 0.3346, 0.9963, 0.5034], ["Ga", 0.1667, 0.1693, 0.5022], ["Ga", 0.3329, 0.4995, 0.5047], ["Ga", 0.4956, 0.8333, 0.5023], ["Ga", 0.5038, 0.3369, 0.5026], ["Ga", 0.6663, 0.6617, 0.5031], ["Ga", 0.8347, 0.0038, 0.5021], ["Ga", 0.6668, 0.1687, 0.5022], ["Ga", 0.8335, 0.4995, 0.504], ["Ga", 0.9999, 0.8291, 0.504], ["Ga", 0.9985, 0.3322, 0.5052], ["N", 0.0, 0.5, 0.4907], ["N", 0.1667, 0.8333, 0.4907], ["N", 0.0, 0.0, 0.4907], ["N", 0.1667, 0.3333, 0.4907], ["N", 0.3333, 0.6667, 0.4907], ["N", 0.3333, 0.1667, 0.4907], ["N", 0.5, 0.5, 0.4907], ["N", 0.6667, 0.8333, 0.4907], ["N", 0.5, 0.0, 0.4907], ["N", 0.6667, 0.3333, 0.4907], ["N", 0.8333, 0.6667, 0.4907], ["N", 0.8333, 0.1667, 0.4907], ["Ga", 0.0, 0.5, 0.452], ["Ga", 0.1667, 0.8333, 0.452], ["Ga", 0.0, 0.0, 0.452], ["Ga", 0.1667, 0.3333, 0.452], ["Ga", 0.3333, 0.6667, 0.452], ["Ga", 0.3333, 0.1667, 0.452], ["Ga", 0.5, 0.5, 0.452], ["Ga", 0.6667, 0.8333, 0.452], ["Ga", 0.5, 0.0, 0.452], ["Ga", 0.6667, 0.3333, 0.452], ["Ga", 0.8333, 0.6667, 0.452], ["Ga", 0.8333, 0.1667, 0.452], ["N", 0.1667, 0.6667, 0.4393], ["N", 0.3333, 1.0, 0.4393], ["N", 0.1667, 0.1667, 0.4393], ["N", 0.3333, 0.5, 0.4393], ["N", 0.5, 0.8333, 0.4393], ["N", 0.5, 0.3333, 0.4393], ["N", 0.6667, 0.6667, 0.4393], ["N", 0.8333, 1.0, 0.4393], ["N", 0.6667, 0.1667, 0.4393], ["N", 0.8333, 0.5, 0.4393], ["N", 0.0, 0.8333, 0.4393], ["N", 1.0, 0.3333, 0.4393], ["Ga", 0.1667, 0.6667, 0.4006], ["Ga", 0.3333, 1.0, 0.4006], ["Ga", 0.1667, 0.1667, 0.4006], ["Ga", 0.3333, 0.5, 0.4006], ["Ga", 0.5, 0.8333, 0.4006], ["Ga", 0.5, 0.3333, 0.4006], ["Ga", 0.6667, 0.6667, 0.4006], ["Ga", 0.8333, 1.0, 0.4006], ["Ga", 0.6667, 0.1667, 0.4006], ["Ga", 0.8333, 0.5, 0.4006], ["Ga", 0.0, 0.8333, 0.4006], ["Ga", 1.0, 0.3333, 0.4006], ["N", 0.0, 0.5, 0.388], ["N", 0.1667, 0.8333, 0.388], ["N", 0.0, 0.0, 0.388], ["N", 0.1667, 0.3333, 0.388], ["N", 0.3333, 0.6667, 0.388], ["N", 0.3333, 0.1667, 0.388], ["N", 0.5, 0.5, 0.388], ["N", 0.6667, 0.8333, 0.388], ["N", 0.5, 0.0, 0.388], ["N", 0.6667, 0.3333, 0.388], ["N", 0.8333, 0.6667, 0.388], ["N", 0.8333, 0.1667, 0.388], ["Ga", 0.0, 0.5, 0.3493], ["Ga", 0.1667, 0.8333, 0.3493], ["Ga", 0.0, 0.0, 0.3493], ["Ga", 0.1667, 0.3333, 0.3493], ["Ga", 0.3333, 0.6667, 0.3493], ["Ga", 0.3333, 0.1667, 0.3493], ["Ga", 0.5, 0.5, 0.3493], ["Ga", 0.6667, 0.8333, 0.3493], ["Ga", 0.5, 0.0, 0.3493], ["Ga", 0.6667, 0.3333, 0.3493], ["Ga", 0.8333, 0.6667, 0.3493], ["Ga", 0.8333, 0.1667, 0.3493], ["N", 0.1667, 0.6667, 0.3366], ["N", 0.3333, 1.0, 0.3366], ["N", 0.1667, 0.1667, 0.3366], ["N", 0.3333, 0.5, 0.3366], ["N", 0.5, 0.8333, 0.3366], ["N", 0.5, 0.3333, 0.3366], ["N", 0.6667, 0.6667, 0.3366], ["N", 0.8333, 1.0, 0.3366], ["N", 0.6667, 0.1667, 0.3366], ["N", 0.8333, 0.5, 0.3366], ["N", 0.0, 0.8333, 0.3366], ["N", 1.0, 0.3333, 0.3366], ["H", 0.3333, 1.0, 0.3165], ["H", 0.1667, 0.1667, 0.3165], ["H", 0.3333, 0.5, 0.3165], ["H", 0.5, 0.8333, 0.3165], ["H", 0.6667, 0.6667, 0.3165], ["H", 0.6667, 0.1667, 0.3165], ["H", 0.8333, 0.5, 0.3165], ["H", 0.0, 0.8333, 0.3165], ["H", 1.0, 0.3333, 0.3165], ["Ga", 0.9957, 0.4969, 0.9959], ["Ga", 0.1638, 0.83, 0.9959], ["Ga", 0.0002, 0.9929, 0.999], ["Ga", 0.1701, 0.338, 0.0008], ["Ga", 0.3332, 0.6679, 0.9994], ["Ga", 0.3358, 0.1667, 0.9975], ["Ga", 0.4991, 0.4992, 0.0025], ["Ga", 0.6682, 0.834, 0.0066], ["Ga", 0.4994, 0.0035, 0.0063], ["Ga", 0.6684, 0.34, 0.0024], ["Ga", 0.8391, 0.6707, 0.9996], ["Ga", 0.8316, 0.1608, 0.9965], ["N", 0.1647, 0.6645, 0.0114], ["N", 0.3302, 0.9974, 0.0123], ["N", 0.1661, 0.1654, 0.011], ["N", 0.3344, 0.5025, 0.0146], ["N", 0.5017, 0.8366, 0.0135], ["N", 0.4979, 0.3322, 0.0137], ["N", 0.6685, 0.6671, 0.0131], ["N", 0.8367, 1.0, 0.0128], ["N", 0.6696, 0.1692, 0.0121], ["N", 0.8369, 0.5039, 0.0138], ["N", 0.0033, 0.8339, 0.0134], ["N", 0.9965, 0.3294, 0.0109], ["Ga", 0.1646, 0.6661, 0.0497], ["Ga", 0.3296, 0.999, 0.0511], ["Ga", 0.1668, 0.1666, 0.0502], ["Ga", 0.3327, 0.5001, 0.052], ["Ga", 0.4982, 0.832, 0.0527], ["Ga", 0.4989, 0.3322, 0.0516], ["Ga", 0.6678, 0.665, 0.052], ["Ga", 0.8366, 0.0026, 0.0515], ["Ga", 0.6694, 0.1687, 0.0515], ["Ga", 0.8358, 0.5018, 0.0513], ["Ga", 0.001, 0.8333, 0.051], ["Ga", 0.9995, 0.3342, 0.0499], ["N", 0.0, 0.5, 0.064], ["N", 0.1667, 0.8333, 0.064], ["N", 0.0, 0.0, 0.064], ["N", 0.1667, 0.3333, 0.064], ["N", 0.3333, 0.6667, 0.064], ["N", 0.3333, 0.1667, 0.064], ["N", 0.5, 0.5, 0.064], ["N", 0.6667, 0.8333, 0.064], ["N", 0.5, 0.0, 0.064], ["N", 0.6667, 0.3333, 0.064], ["N", 0.8333, 0.6667, 0.064], ["N", 0.8333, 0.1667, 0.064], ["Ga", 0.0, 0.5, 0.1027], ["Ga", 0.1667, 0.8333, 0.1027], ["Ga", 0.0, 0.0, 0.1027], ["Ga", 0.1667, 0.3333, 0.1027], ["Ga", 0.3333, 0.6667, 0.1027], ["Ga", 0.3333, 0.1667, 0.1027], ["Ga", 0.5, 0.5, 0.1027], ["Ga", 0.6667, 0.8333, 0.1027], ["Ga", 0.5, 0.0, 0.1027], ["Ga", 0.6667, 0.3333, 0.1027], ["Ga", 0.8333, 0.6667, 0.1027], ["Ga", 0.8333, 0.1667, 0.1027], ["N", 0.1667, 0.6667, 0.1153], ["N", 0.3333, 1.0, 0.1153], ["N", 0.1667, 0.1667, 0.1153], ["N", 0.3333, 0.5, 0.1153], ["N", 0.5, 0.8333, 0.1153], ["N", 0.5, 0.3333, 0.1153], ["N", 0.6667, 0.6667, 0.1153], ["N", 0.8333, 1.0, 0.1153], ["N", 0.6667, 0.1667, 0.1153], ["N", 0.8333, 0.5, 0.1153], ["N", 0.0, 0.8333, 0.1153], ["N", 1.0, 0.3333, 0.1153], ["Ga", 0.1667, 0.6667, 0.154], ["Ga", 0.3333, 1.0, 0.154], ["Ga", 0.1667, 0.1667, 0.154], ["Ga", 0.3333, 0.5, 0.154], ["Ga", 0.5, 0.8333, 0.154], ["Ga", 0.5, 0.3333, 0.154], ["Ga", 0.6667, 0.6667, 0.154], ["Ga", 0.8333, 1.0, 0.154], ["Ga", 0.6667, 0.1667, 0.154], ["Ga", 0.8333, 0.5, 0.154], ["Ga", 0.0, 0.8333, 0.154], ["Ga", 1.0, 0.3333, 0.154], ["N", 0.0, 0.5, 0.1667], ["N", 0.1667, 0.8333, 0.1667], ["N", 0.0, 0.0, 0.1667], ["N", 0.1667, 0.3333, 0.1667], ["N", 0.3333, 0.6667, 0.1667], ["N", 0.3333, 0.1667, 0.1667], ["N", 0.5, 0.5, 0.1667], ["N", 0.6667, 0.8333, 0.1667], ["N", 0.5, 0.0, 0.1667], ["N", 0.6667, 0.3333, 0.1667], ["N", 0.8333, 0.6667, 0.1667], ["N", 0.8333, 0.1667, 0.1667], ["Ga", 0.0, 0.5, 0.2054], ["Ga", 0.1667, 0.8333, 0.2054], ["Ga", 0.0, 0.0, 0.2054], ["Ga", 0.1667, 0.3333, 0.2054], ["Ga", 0.3333, 0.6667, 0.2054], ["Ga", 0.3333, 0.1667, 0.2054], ["Ga", 0.5, 0.5, 0.2054], ["Ga", 0.6667, 0.8333, 0.2054], ["Ga", 0.5, 0.0, 0.2054], ["Ga", 0.6667, 0.3333, 0.2054], ["Ga", 0.8333, 0.6667, 0.2054], ["Ga", 0.8333, 0.1667, 0.2054], ["N", 0.1667, 0.6667, 0.218], ["N", 0.3333, 1.0, 0.218], ["N", 0.1667, 0.1667, 0.218], ["N", 0.3333, 0.5, 0.218], ["N", 0.5, 0.8333, 0.218], ["N", 0.5, 0.3333, 0.218], ["N", 0.6667, 0.6667, 0.218], ["N", 0.8333, 1.0, 0.218], ["N", 0.6667, 0.1667, 0.218], ["N", 0.8333, 0.5, 0.218], ["N", 0.0, 0.8333, 0.218], ["N", 1.0, 0.3333, 0.218], ["H", 0.3333, 1.0, 0.2382], ["H", 0.1667, 0.1667, 0.2382], ["H", 0.3333, 0.5, 0.2382], ["H", 0.5, 0.8333, 0.2382], ["H", 0.6667, 0.6667, 0.2382], ["H", 0.6667, 0.1667, 0.2382], ["H", 0.8333, 0.5, 0.2382], ["H", 0.0, 0.8333, 0.2382], ["H", 1.0, 0.3333, 0.2382], ["Si", 0.8668, 0.5869, 0.7831], ["Sr", 0.4309, 0.9745, 0.7193], ["O", 0.0508, 0.3535, 0.7476], ["N", 0.037, 0.8009, 0.6642], ["O", 0.4035, 0.6931, 0.5899], ["N", 0.0023, 0.8426, 0.9143], ["Sr", 0.6144, 0.0471, 0.8724], ["N", 0.3294, 0.5651, 0.7447], ["O", 0.3556, 0.5042, 0.9234], ["O", 0.3858, 0.8638, 0.6741], ["N", 0.96, 0.4838, 0.959], ["Sr", 0.7059, 0.8833, 0.9265], ["O", 0.8613, 0.1438, 0.6906], ["Sr", 0.5853, 0.0003, 0.7906], ["N", 0.3084, 0.0832, 0.7935], ["O", 0.6824, 0.3763, 0.9671], ["Sr", 0.9888, 0.9467, 0.8685], ["O", 0.4912, 0.0964, 0.6249], ["O", 0.3855, 0.8208, 0.7628], ["O", 0.4852, 0.5072, 0.9664], ["O", 0.93, 0.7413, 0.7685], ["O", 0.2736, 0.6084, 0.8307], ["Si", 0.4595, 0.7329, 0.7505], ["O", 0.5939, 0.5663, 0.6932], ["O", 0.2772, 0.2434, 0.9099], ["Sr", 0.201, 0.4902, 0.7887], ["O", 0.8651, 0.3422, 0.8798], ["Si", 0.4017, 0.0918, 0.8227], ["Sr", 0.7667, 0.7097, 0.6622], ["N", 0.0444, 0.0728, 0.8196], ["Sr", 0.6508, 0.0705, 0.6661], ["Sr", 0.3478, 0.5038, 0.6241], ["Sr", 0.5048, 0.6904, 0.8571], ["O", 0.9698, 0.7172, 0.8476], ["O", 0.227, 0.2796, 0.728], ["Sr", 0.1196, 0.7121, 0.7476], ["O", 0.5722, 0.2189, 0.8207], ["O", 0.5479, 0.8373, 0.8919], ["Si", 0.9958, 0.8236, 0.9481], ["Sr", 0.4978, 0.3031, 0.871], ["N", 0.6448, 0.3234, 0.5922], ["N", 0.363, 0.671, 0.9634], ["O", 0.5255, 0.1586, 0.9041], ["O", 0.4206, 0.9567, 0.8295], ["O", 0.3627, 0.1694, 0.9628], ["O", 0.1786, 0.4503, 0.6996], ["Si", 0.2221, 0.1487, 0.8146], ["O", 0.7635, 0.4749, 0.9233], ["O", 0.9794, 0.9571, 0.9626], ["N", 0.1777, 0.9145, 0.7147], ["O", 0.8029, 0.1087, 0.9619], ["Sr", 0.101, 0.2045, 0.685], ["N", 0.3019, 0.131, 0.8435], ["Si", 0.2764, 0.384, 0.9001], ["Sr", 0.142, 0.6399, 0.6798], ["Sr", 0.2699, 0.0021, 0.6677], ["Sr", 0.8144, 0.842, 0.7965], ["O", 0.6665, 0.4838, 0.6366], ["N", 0.9642, 0.2686, 0.7987], ["Sr", 0.7455, 0.6311, 0.7306], ["Sr", 0.3442, 0.204, 0.6093], ["Sr", 0.006, 0.3508, 0.62], ["O", 0.3878, 0.4505, 0.8753], ["O", 0.7527, 0.7546, 0.845], ["Sr", 0.0388, 0.1697, 0.9372], ["Sr", 0.5324, 0.3505, 0.6743], ["Sr", 0.7866, 0.9747, 0.7245], ["N", 0.1498, 0.8345, 0.9594], ["O", 0.8956, 0.8478, 0.7056], ["N", 0.5064, 0.4758, 0.5938], ["N", 0.9514, 0.6264, 0.7101], ["N", 0.8475, 0.6741, 0.9622], ["O", 0.2046, 0.3754, 0.9646], ["O", 0.9936, 0.4976, 0.5906], ["O", 0.7592, 0.4636, 0.7623], ["O", 0.2005, 0.87, 0.5937], ["Si", 0.0173, 0.8009, 0.6989], ["O", 0.1807, 0.5752, 0.638], ["Si", 0.3519, 0.5194, 0.9557], ["Sr", 0.37, 0.8252, 0.6242], ["O", 0.766, 0.2252, 0.6298], ["Si", 0.9337, 0.2124, 0.7667], ["Si", 0.9314, 0.1365, 0.8203], ["O", 0.5881, 0.1946, 0.6984], ["Sr", 0.8334, 0.3719, 0.8288], ["N", 0.6553, 0.0645, 0.5858], ["Si", 0.6597, 0.4842, 0.6044], ["Sr", 0.6451, 0.7706, 0.6021], ["Sr", 0.1559, 0.0611, 0.752], ["Si", 0.6418, 0.182, 0.6085], ["Sr", 0.0101, 0.6809, 0.6187], ["N", 0.1163, 0.3562, 0.8928], ["O", 0.7244, 0.5038, 0.8601], ["Sr", 0.2013, 0.3783, 0.8444], ["O", 0.2906, 0.3178, 0.8053], ["O", 0.2967, 0.2445, 0.6525], ["Sr", 0.5316, 0.3711, 0.7895], ["N", 0.7632, 0.5725, 0.8089], ["Sr", 0.51, 0.359, 0.9357], ["Sr", 0.7503, 0.2416, 0.929], ["Sr", 0.8233, 0.3412, 0.7202], ["Si", 0.2076, 0.4162, 0.7299], ["Sr", 0.4412, 0.6556, 0.6874], ["O", 0.9506, 0.0759, 0.7608], ["Sr", 0.1781, 0.6513, 0.9366], ["Sr", 0.9187, 0.5909, 0.8904], ["O", 0.0065, 0.5759, 0.7913], ["N", 0.8519, 0.102, 0.9004], ["Sr", 0.2858, 0.0285, 0.9247], ["N", 0.7971, 0.6465, 0.5941], ["O", 0.5623, 0.741, 0.6435], ["O", 0.9484, 0.2159, 0.8498], ["O", 0.5926, 0.7609, 0.7694], ["O", 0.1674, 0.2997, 0.5935], ["Si", 0.9457, 0.2507, 0.8831], ["Sr", 0.184, 0.7626, 0.8235], ["Si", 0.7991, 0.6374, 0.8402], ["O", 0.7665, 0.0138, 0.8191], ["O", 0.5335, 0.8183, 0.7226], ["O", 0.7757, 0.1646, 0.7557], ["Si", 0.8248, 0.5135, 0.9534]]}, "definitions": "The barrier for holes is the channel's valence edge less the insulator's, and that for electrons is the insulator's conduction edge less the channel's. By our own rule, the glass's valence edge passes over one filled level for every 20 anions, which in oxides usually puts it 0.2 to 0.7 eV under the highest, and with nitrogen can put it further. Its conduction edge passes over up to as many empty levels that are spread over fewer than ten atoms.", "notes_on_the_results": {"why_null": "Most of this design's stacks have no gap, so charge can cross their interfaces and pin the line-up. The mean barriers are left null, as are those of each stack with no gap."}, "run_times": ["r²SCAN and HSE06 on the channel's crystal (4 atoms): 11 s on 16 vCPUs (Intel Xeon).", "melt, quench and vibrations of the glass with PET-MAD, 6 runs (113 atoms): 2,794 to 3,001 s each on 4 vCPUs (AMD EPYC).", "r²SCAN relaxation of the glass in the DFT code, 6 runs (113 atoms): 117 to 831 s each on 16 vCPUs (AMD EPYC, Intel Xeon).", "levels of the glass in the DFT code, once with HSE06 and twice with dielectric-dependent PBE0, 6 runs (113 atoms): 263 to 908 s each on 16 vCPUs (AMD EPYC, Intel Xeon).", "melt and quench of the insulator on the channel with PET-MAD, 10 runs (289 atoms): 838 to 3,584 s each on 16 vCPUs (AMD EPYC, Intel Xeon).", "r²SCAN relaxation of the stack in the DFT code, 10 runs (379 atoms): 391 to 1,205 s each on 16 vCPUs (AMD EPYC, Intel Xeon)."]}